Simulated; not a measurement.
{"fragment": "Hf(NH3)CpCl2", "formula": "HfC5H8NCl2", "abbreviations": {"Cp": "cyclopentadienyl, C5H5"}, "face": "HfN(100)", "about": "Part of a network of reactions for the thermal atomic layer deposition of HfN on itself. The slab was cut from the crystal at rev-vdW-DF2's lattice (a = 4.529 Å), and is 6.9 Å thick, with its lowest 50% of atoms held and Hf and N outermost. In rev-vdW-DF2 it had the lowest surface energy of 6 endings with the film's own formula, of 6 low-index faces that aren't polar, each in its smallest cell. In rev-vdW-DF2's tests of this slab with Cl, CO and an adatom, a finer k-mesh than the energies' moved an energy of adsorption by up to 0.02 eV (1.1%), a wider cell (where the site was the same) by 0.01 eV (0.6%), and more held layers by 0.07 eV (3.0%), where the percentages are of those energies' mean size. Its low work function can bring the program's warning of density in the vacuum, but 7.5 Å more vacuum moved the energies of NH₃, NH₂ and Br by at most 0.001 eV (0.1% of their binding). Vibrations are taken on a rigid slab, so by the reduced mass the stretch of a bond to one of its N, other than H's, can be a quarter or more too low.", "method": "Plane-wave PAW DFT. rev-vdW-DF2 made the structures and vibrations, from starts that learned potentials proposed, and r²SCAN+rVV10, optB88-vdW and RPBE are single points on those structures. optB88-vdW is close kin to rev-vdW-DF2, so their agreement shows little, and RPBE has no dispersion, so it binds large fragments too weakly. A star marks what is adsorbed. Each fragment is alone in its cell on a clean face, where a film that grows is crowded and rough. Energies are electronic, with no zero-point energy unless they say so. The slab is Hf40N40, with its lowest 40 atoms held, in a cell of 1.03 nm² by 25 Å, with a dipole correction. Its k-mesh is 2×2 shifted for structures and 3×3 for energies, which are extrapolated from a Gaussian smearing of 0.2 eV. Each energy had a search for lower electronic states. rev-vdW-DF2's also tested for a magnet, and the other methods have spin only where it found one. Free molecules and solids were relaxed in rev-vdW-DF2 too, in cells and meshes of their own, and each method has one cutoff for them and the slab. Atoms count as bonded within 1.22 times the sum of their covalent radii plus 0.1 Å, and hollows of different stacking aren't told apart. Wavenumbers are with the slab held still, so by the reduced mass the stretch of a bond to one of its atoms is too low, by up to about half where that atom is much the lighter.", "search": "The learned potential PET-MAD relaxed 112 starts, which were made by docking it at random sites. It then tried 96 changes to the lowest. Another learned potential relaxed 144 more starts. DFT relaxed 4 of the proposed structures.", "known_errors": ["Against 9 binding energies of H, O and small molecules on Ru, Rh and Ir, derived from measurements, the mean absolute error was 0.33 eV (29% of the mean size) in rev-vdW-DF2, 0.49 (43%) in r²SCAN+rVV10, 0.33 (29%) in optB88-vdW and 0.29 (25%) in RPBE. In rev-vdW-DF2, all of them were too strong. RPBE's error is mostly that of NH₃ and two alkanes, which it binds too weakly or not at all. In rev-vdW-DF2, 7 differences between them of over 0.2 eV (0.61 on average) were 25% off, and 100% had the right sign. So rev-vdW-DF2 missed our pass mark (0.2 eV and 25%, with differences under 50% off and 85% right in sign). Trends between faces are barely tested. No measured case had a halogen, a precursor or a large ligand, or was on Mo or a compound.", "In all 26 whole reactions that were checked against tabulated enthalpies (of metal halides, carbonyls and RuO₄), all four methods put the way from the gaseous precursor to the film too far uphill, by a mean 1.6 to 1.9 eV a molecule (47% to 57% of the mean size). Their spread doesn't show this error, and how it's shared among the steps is unknown.", "A random 75 early fragments were searched again, about three times as hard and from another seed. In rev-vdW-DF2 that found a state over 0.1 eV lower (3% of a mean formation energy) in 6 of them, by at most 0.8 eV. The larger ones among them had had about 50 to 65 starts on PET-MAD, where later ones have 112."], "first_starts_that_became_something_else_on_PET-MAD": {"HfCpCl2* + NH3*": 21}, "formation_energy_eV": {"reaction": "Hf(solid) + 5 CH4(g) + 2 HCl(g) + NH3(g) → Hf(NH3)CpCl2* + 8.5 H2(g)", "r²SCAN+rVV10": -1.02, "optB88-vdW": -1.36, "RPBE": 2.01, "signs": "differ, but only by RPBE's"}, "in_rev-vdW-DF2": {"bonded": "Hf to 4 Hf and 1 N; C to 1 Hf; Cl to 1 Hf (×2)", "bonds_to_the_slab_Å": {"Hf1–N(s)": [2.29], "Hf1–Hf(s)": [3.17, 3.21, 3.39, 3.41], "C8–Hf(s)": [2.74], "Cl12–Hf(s)": [2.53], "Cl13–Hf(s)": [2.6]}, "own_bonds_Å": {"Hf1–C2": 2.53, "Hf1–C4": 2.55, "C2–C4": 1.42, "Hf1–C6": 2.51, "C4–C6": 1.42, "Hf1–C8": 2.43, "C6–C8": 1.43, "Hf1–C10": 2.45, "C2–C10": 1.42, "C8–C10": 1.45, "Hf1–Cl12": 2.62, "Hf1–Cl13": 2.64, "Hf1–N14": 2.45}, "bader_charge_e": -0.5, "bader_charges_e": {"Hf1": 1.69, "C2": -0.14, "C4": -0.15, "C6": -0.12, "C8": -0.31, "C10": -0.19, "Cl12": -0.71, "Cl13": -0.73, "N14": -1.12}, "work_function_eV": {"clean": 2.87, "with_it": 2.8}, "d_band_centre_of_the_bonded_atoms_when_clean_eV": 1.44, "largest_move_of_a_slab_atom_Å": 0.12, "wavenumbers_cm-1": "42 55 69 83 92 108 131 145 173 188 206 219 230 246 264 272 282 294 308 555 578 586 648 722 770 790 819 834 871 888 955 998 1038 1050 1099 1185 1229 1321 1357 1400 1411 1569 1591 2936 3112 3126 3139 3157 3183 3314 3388", "poses_and_their_eV_above_it_on_the_structures_mesh": [["Hf to 4 Hf and 1 N; C to 1 Hf; Cl to 1 Hf (×2)", 0.0], ["Hf to 4 Hf and 1 N; C to 1 Hf; H to 1 Hf; Cl to 1 Hf (×2)", 0.12], ["Hf to 4 Hf and 1 N; C to 1 Hf (×2); Cl to 1 Hf (×2)", 0.14]], "structure_Å": "Hf1 0.00 0.00 2.30; C2 -0.47 1.54 4.26; H3 0.34 2.01 4.82; C4 -1.09 0.30 4.59; H5 -0.83 -0.34 5.43; C6 -2.12 0.07 3.65; H7 -2.78 -0.79 3.63; C8 -2.12 1.13 2.69; H9 -2.99 1.38 2.06; C10 -1.09 2.06 3.09; H11 -0.88 3.01 2.60; Cl12 -0.94 -2.44 2.50; Cl13 2.18 -1.46 2.57; N14 1.96 1.41 2.76; H15 2.30 1.09 3.67; H16 2.72 1.21 2.08; H17 1.84 2.43 2.81; Hf(s) -1.99 0.79 -0.03; Hf(s) 1.06 1.83 -0.10; Hf(s) 2.10 -1.29 -0.03; Hf(s) -0.98 -2.28 -0.03; N(s) 0.09 -0.26 0.02"}, "doubts": ["Some of these results are doubtful; see the notes after them."], "notes_on_the_results": {"doubts": ["In DFT 1 of its 4 starts didn't stay whole, and the lowest of those became HfCpCl2* + NH3*, so this minimum may be a high and short-lived one, whose energy is no guide to how strongly the face binds it."]}, "run_times": ["a search for a fragment's poses with the learned potential PET-MAD (97 atoms): 503 s on 16 vCPUs (Intel Xeon).", "relaxations with a learned potential, and not DFT (97 atoms): 33 s on one shared H100.", "rev-vdW-DF2 relaxation of a slab, 5 runs (80 to 97 atoms): 41 to 532 s each on 16 vCPUs (AMD EPYC, Intel Xeon).", "rev-vdW-DF2 single point on a slab, with a search for lower electronic states, 3 runs (80 to 97 atoms): 50 to 641 s each on 16 vCPUs (AMD EPYC, Intel Xeon).", "r²SCAN+rVV10 single point on a slab, with a search for lower electronic states, 2 runs (80 to 97 atoms): 185 to 281 s each on 16 vCPUs (AMD EPYC, Intel Xeon).", "optB88-vdW single point on a slab, with a search for lower electronic states, 2 runs (80 to 97 atoms): 68 to 261 s each on 16 vCPUs (AMD EPYC, Intel Xeon).", "RPBE single point on a slab, with a search for lower electronic states, 2 runs (80 to 97 atoms): 60 to 127 s each on 16 vCPUs (AMD EPYC, Intel Xeon).", "rev-vdW-DF2 force constants of an adsorbate by finite differences in the DFT code, 3 runs (97 atoms): 714 to 1,156 s each on 16 vCPUs (Intel Xeon)."]}